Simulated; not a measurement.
{"formula": "Sr3AlP3", "space_group": "Pnma", "property": "band gap under pressure", "method": {"name": "r²SCAN+rVV10, from cells of slightly less and more volume with the shape and atoms relaxed, at 0 K", "program": "dft", "known_error": "In our tests of r²SCAN on nine mostly stiff crystals without moments, the gap's dE/d ln V was on average 1.0 eV from the measured one and its dE/dP 7 meV per GPa, though a soft crystal's error per GPa can be many times that."}, "caution": "The crystal's structure or ground state is in some doubt; see the notes after the results.", "values": {"gap_slope_with_pressure_meV_per_GPa": -42.3, "gap_slope_with_log_volume_eV": 1.99, "least_direct_gap_slope_with_log_volume_eV": 1.99, "hydrostatic_bulk_modulus_GPa": 47.2}, "structure": {"cell": {"a": 12.731, "b": 4.245, "c": 13.507}, "sites": [["Sr", "4c", 0.0798, 0.25, 0.1038], ["Sr", "4c", 0.276, 0.25, 0.2953], ["Sr", "4c", 0.3635, 0.25, -0.0005], ["Al", "4c", 0.0565, 0.25, 0.7049], ["P", "4c", 0.0375, 0.25, 0.3446], ["P", "4c", 0.0887, 0.25, 0.8794], ["P", "4c", 0.2293, 0.25, 0.6286]], "relaxed_in": "r²SCAN+rVV10", "starting_structure": "a guess, made by putting other elements into another crystal's structure, and relaxing or resizing it with learned potentials"}, "ground_state": {"method": "r²SCAN+rVV10", "program": "dft", "energy_above_hull_meV_per_atom": 17, "band_gap_eV": 1.03, "magnetic_order": "none"}, "notes_on_the_results": {"notes": ["With 2% less and more volume (steps of 0.02 in ln V), and the shape and atoms relaxed, the pressure changes by +0.99 and −0.90 GPa, which is a bulk modulus of 47.2 GPa. Each 1% of volume changes a by 0.42%, b by 0.23% and c by 0.35%.", "The r²SCAN+rVV10 gap changes by −41 meV when squeezed and by +39 meV when stretched, so dE/d ln V is 1.99 eV and dE/dP is −42.3 meV per GPa.", "The gap stays direct, so the least direct gap has nearly the same slope.", "The remaining notes are on the crystal's structure and ground state.", "The crystal lies 17 meV per atom above another structure of this formula, one built by analogy with a form of Sr₃GaP₃, in space group Cmce.", "At its size, the gap in r²SCAN+rVV10 is typically 20 to 40% too narrow, by our tests, and can be under half the real one."]}, "run_times": {"this_property": ["r²SCAN+rVV10 relaxation in a fixed cell, 6 runs (28 atoms, 48 k-points): from 16 s (3 steps) to 45 s (4 steps) on 16 vCPUs, summing to 3.2 min.", "r²SCAN+rVV10 single point with band energies, 3 runs (28 atoms, bands at 14 k-points): from 8 s to 12 s (both of those: 12 k-points) on 16 vCPUs, summing to 31 s.", "Together these used 60 vCPU-minutes."]}}